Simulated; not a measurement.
{"formula": "Lu2FeS4", "space_group": "Fd-3m", "property": "refractive index and optical absorption", "method": {"name": "r²SCAN by independent particles, moved to HSE06's gap, without excitons, local fields, phonons or spin–orbit coupling", "program": "dft", "known_error": "We have no test on magnets, and in our tests on 54 other crystals with direct gaps over 1.2 eV, it missed the refractive index measured below the gap by 3% on average."}, "notes": ["HSE06 can open a false gap in a magnetic chalcogenide, pnictide or intermetallic compound of V, Cr, Fe, Co or Ni that is really a metal, or make a real gap far too wide: in one of our tests three times the measured one.", "The onsets share the error of HSE06's gap. In our tests on 44 magnetic insulators of 3d metals, HSE06 missed the measured gap, mostly an edge of absorption, by 0.7 eV on average, and was usually too wide.", "The remaining notes are on the crystal's structure and ground state.", "r²SCAN can choose the wrong magnetic order, or give one to a crystal that really has none."], "caution": "Some of these results are doubtful; see the notes after them.", "structure": {"origin_choice": 2, "cell": {"a": 10.797}, "sites": [["Lu", "16c", 0, 0, 0], ["Fe", "8b", 0.375, 0.375, 0.375], ["S", "32e", 0.2474, 0.2474, 0.2474]], "relaxed_in": "r²SCAN", "starting_structure": "a measured one from the Crystallography Open Database"}, "values": {"refractive_index_at_long_wavelengths": 2.29, "electronic_permittivity": 5.23, "refractive_index_at_589_nm": 2.38, "abbe_number": null, "onset_of_direct_absorption_at_1_per_μm_eV": 2.99, "onset_above_band_gap_eV": 0.95, "onset_of_direct_absorption_at_10_per_μm_eV": 4.3, "direct_absorption_at_589_nm_per_μm": 0, "efficiency_of_an_ideal_solar_cell_0.5_μm_thick_by_direct_absorption_percent": 3.8}, "ground_state": {"method": "r²SCAN", "program": "dft", "energy_above_hull_meV_per_atom": 49, "magnetic_order": "antiferromagnetic"}, "notes_on_the_results": {"notes": ["Every transition is moved up by 1.94 eV, which makes the least direct gap 2.49 eV, as in HSE06. The band gap in HSE06 is 2.03 eV, and without phonons nothing is absorbed between the two.", "The transition across r²SCAN's least direct gap is forbidden or nearly so: its Kane energy 2|p|²/m is under 0.01 eV. The first transition at that point whose mean Kane energy is 1 eV or more lies 1.95 eV higher.", "Direct absorption that is under 1 per μm, but can still matter in a thick piece, begins at the least direct gap of 2.49 eV.", "The polarisations' onsets lie close together: their spread, from where one reaches 1 per μm to where all do, is 0.03 eV.", "Up to 9 eV, the mean ε₂, smoothed, has peaks of 0.69 at 3.2 eV, 3.5 at 4.6 eV and 8.2 at 6.1 eV.", "The mean index rises by 0.0846 from 656 to 486 nm, for an Abbe number of 16.3, which doesn't count, since the crystal absorbs at or near those wavelengths.", "Sunlight (AM1.5G) offers 13.8 mA/cm² above the band gap of 2.03 eV, of which a film 500 nm thick on a mirror, with no reflection at its front, absorbs 2.5 by direct transitions. With only the radiative loss of a perfect absorber with that gap, a film's efficiency would be 3.8%. With so indirect a gap a real film also absorbs with a phonon's help, as silicon does, and could be far more efficient. That is as uncertain as the absorption near the edge.", "The shift exceeds the gap that it corrects, so the strength of the absorption near the edge is uncertain. Where that absorption is strong, the index is uncertain too, even at long wavelengths. In a magnet one shift for all transitions is crude, and those within an ion's own shell, which colour many such crystals, are missing. Its magnetic order, with its orbitals, has less symmetry than the given structure, and so adds to any difference between polarisations. Domains, or warmth, would average that part out.", "The order of its spins splits polarisations that the given structure makes alike, so the spread of the onsets is unsure, and the birefringence may owe something to that order.", "The remaining notes are on the crystal's structure and ground state.", "In its magnetic order, a distortion strains the crystal by up to 0.6% and shifts atoms by up to 0.02 Å, which is averaged out in the structure that is given.", "Without a U, the gap in r²SCAN of a compound with moments on an open d shell can be several times too narrow."]}, "run_times": {"this_property": ["HSE06 single point with band energies (28 atoms, 18 k-points, bands at 8 k-points, spin-polarised): 76 s on 32 vCPUs (AMD EPYC).", "r²SCAN single point with independent-particle optics, 2 runs (28 atoms, 72 k-points, spin-polarised): 68 s (1 k-point for the optics, 101 empty bands) and 42 min (177 empty bands) on 16 vCPUs (AMD EPYC).", "Together these used 12 vCPU-hours."]}}